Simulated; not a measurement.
{"film": "amorphous Ga–Zn oxide (Ga:Zn = 5:1)", "defect": "one added H", "series": "Added H atoms in amorphous Ga–Zn oxide (Ga:Zn = 5:1), from site to site", "method": "Plane-wave PAW DFT in our DFT code, at the one k-point (¼, ¼, ¼) and at the film's own fixed lattice. r²SCAN found the structures, with the middle of a smooth cutoff at 330 eV in the searches and then at 540 eV. HSE06, DD-PBE0 and HISS are single points at those structures, at 510 eV. DD-PBE0 has 1/ε∞ = 0.309 of exact exchange, by the film's calculated ε∞, and HISS is a double range-separated hybrid. An even number of electrons was relaxed without spin, and then tested for a lower magnetic state in r²SCAN, but in the hybrids only at saddles with a narrow gap. \"HSE06, relaxed\" is no single point, but has each structure converged again in HSE06. At each charge DFT relaxed starting structures about the site, and for a full shell that stayed there a learned potential proposed more. The lowest form at the site was taken, which needn't be the lowest in the cell. Where hops were searched, it then settled, step by step, into any lower minimum that it reaches with its electrons kept, either over less than 0.2 eV or, if that minimum is no hop away, by a way no higher than its lowest hop. Values are for the settled form unless they say otherwise. H was searched throughout one sphere, of radius 3.5 Å about an O, so its forms lie at different places. At +1 it's a hydroxyl. At −1 it was searched as H⁻ on metal, and separately as a hydroxyl beside two electrons that metals trap within 4.2 Å of the H, and a level takes the lower of those in each method unless it says otherwise. That second search mostly began by drawing two metals together as the O between them made way. It had no learned potential, hops or settling, so how fast its form arises is unknown, and charge 0 wasn't started from it. A hop moves an O or H by over 1.5 Å to another site, or changes what an H is bonded to. It keeps any trapped electrons at every minimum and saddle on its way, and in r²SCAN has a barrier back of at least 0.15 eV. Its barrier is r²SCAN's highest saddle over the start, with no zero-point energy or correction for images. Where it has several, those within 0.1 eV of that one were tested too, and some lower ones, as where its prefactor is large. Its rate adds the waiting time over any of them that lengthens the wait by a quarter or more in some method. An untested one may still be the slowest. A rate is along that one way, and counts no time in any minimum but the start. A hop's end may fall further. A single hop may be undone, so these aren't the activation energies of diffusion. Climbing-image nudged elastic bands (NEBs) ran towards the likeliest neighbouring minima. A saddle was sought at each hump, and any that converged was relaxed down both sides, until saddles, or NEBs with no hump, joined the two ends, or a few rounds had run. The lowest hops found are given, with each sort of end in turn. Rates are from harmonic transition-state theory with quantum modes and no thermal expansion, times Skodje and Truhlar's tunnelling factor for a parabolic barrier. A prefactor is one saddle's rate divided by exp(−barrier/kT), so it includes the zero-point energy, which the barrier leaves out. Every method's rate has r²SCAN's prefactor, in which any other mode within 15 cm⁻¹ of zero counts as 15. The modes are the whole cell's, at the lower cutoff. Structures and charges are r²SCAN's. In, Ga and Zn count as bonded to O within 2.65, 2.35 and 2.5 Å, and to H within 2.45, 2.2 and 2.25. A bond to O is broken or made if it passes that by 0.15 Å on both sides. Coordinates are in Å from the O, the vacant site, the H or the middle of two H.", "film's_making": "The film is modelled by 8 cubic, periodic and stoichiometric cells of 174 atoms, with no surface and no hydrogen of their own. A learned potential cooled each from a melt, at 10 K/ps from 1,900 to 700 K, at no pressure. r²SCAN relaxed the cells to zero pressure, though a cube keeps a shear stress of about 1 GPa, and aged them: it put a vacancy (neutral, and +2) or a proton at each O, or a hydride beside each metal atom, relaxed, undid that and relaxed again, and kept any form that was over 0.04 eV lower with no O–O or metal–metal bond. A wider search can still find lower ones. A sputtered or ALD film isn't made so, and its structure may differ.", "known_errors": "At 34 sites r²SCAN's search was repeated with twice the effort and another seed. Of their 50 lowest barriers, 37 stayed within 0.05 eV. The rest moved by a median of 24%, and three several-fold, mostly as the defect began in another form. At the full cutoff and with opposite finite differences, 12 hops' r²SCAN prefactors moved by 0.08 of a decade (root mean square; 20%), but the harmonic approximation itself wasn't tested. Converged again in cells eight times as large, in r²SCAN at the lower cutoff, 61 barriers moved by 0.10 eV (root mean square; 12% of their mean), and most where the defect rearranges the film widely. Nine more had saddles whose filled level lay over r²SCAN's conduction edge or within 0.3 eV of it, and at least four of those ionised. Even with their electrons kept at the defect, the nine fell by 25% on average (17% in HSE06 at those structures), and two by over 75%. At the same structures, 31 r²SCAN barriers differed in VASP by 0.05 eV (root mean square; 6%). Against the RPA at the same structures, 36 barriers of defects with H were on average 12% lower in r²SCAN, and 7 to 8% in HSE06 and DD-PBE0, while HISS's scattered by 12%. For 24 of bare vacancies, the root mean square difference was 5% in HSE06 and DD-PBE0, 10% in r²SCAN and 14% in HISS. ", "lab_check": "We found no measurement of single hops in a film, or of H⁻'s, so only H⁺'s long-range diffusion was tested. For H⁺ in crystalline In₂O₃, HSE06's diffusivity at 450 °C was 6 times the measured one, within our bar of 30 times, but its activation energy was 44% (0.21 eV) too high, which misses our bar of 25%. In amorphous InGaZnO₄, HSE06's diffusivity (a geometric mean of eight cells) was off from four measured ones by a factor of 12 (from the logarithms' root mean square), within the bar of 30, being about 12 times too low at 100 °C and 19 times too high at 400. Its activation energy was 54% (0.44 eV) over the slope through those four, which misses the bar of 25%, and the other methods' were 46 to 68% over. The search was widened after the first comparison, in which HSE06 had a factor of 14 and 61%. The four are from one study, by way of a later paper's figure, of films rich in H whose ratio we took to be 1:1:1, and don't lie on one line: deuterium's slope up to 200 °C is 0.89 eV, and H's from 300 °C is 1.29. In crystalline ZnO, where we set no bar as measured slopes disagree, HSE06's diffusivity at 300 °C was about 85 times two measured ones, which traps may lower. Models of films' anneals and transistors' drift that were built on like calculations have missed their tests against measurements.", "cell": {"atoms": "Ga60 Zn12 O102", "side_Å": 12.83, "film's_density_g/cm³": 5.2}, "site": "cell 5, site 85, an O that was chosen at random, apart from its cell's others", "charges": [{"charge": "+1", "start": {"hydrogen_is": "a hydroxyl", "hydrogen": [{"nearest_O_Å": 1.007, "next_O_Å": 1.55, "between_those_O_Å": 2.56, "nearest_O's_metals": "Ga at 1.86 Å (4 O), Ga at 2.04 Å (5 O)", "Bader_charge_e": 0.63}]}, "search": "32 relaxations at neighbouring places, 46 NEBs and 43 saddles", "hops": [{"hop": "the proton moves to another O", "saddles_on_the_way": 3, "H_moves_Å": [2.65], "film's_change": {"furthest_move": "O by 0.87 Å", "move_over_0.5_Å": "1 O and 2 Ga", "bonds_broken": "2 Ga–O", "bonds_made": "3 Ga–O and 1 Zn–O"}, "saddle": {"its_unstable_mode_moves_most": "H", "hydrogen": [{"nearest_O_Å": 1.038, "next_O_Å": 1.5, "between_those_O_Å": 2.46, "nearest_O's_metals": "Ga at 1.89 Å (4 O), Zn at 2.00 Å (4 O), Zn at 2.09 Å (4 O)", "Bader_charge_e": 0.65}], "atoms_within_3.5_Å_of_the_moving_H_xyz": "H 0.00 0.00 0.00; O 0.92 -0.45 -0.16; O -1.36 0.43 -0.46; Ga 0.50 -0.68 -1.99; O 0.72 1.62 1.57; Zn 2.11 1.19 0.35; Zn 1.15 -1.92 1.17; Ga -2.36 -1.23 -0.97; Zn -0.91 2.50 0.99; O -1.11 -1.43 -2.36; Ga -2.29 1.44 -1.70; O -1.94 -2.54 0.41; O 0.79 0.83 -3.08", "imaginary_wavenumber_cm⁻¹": 39}, "end": {"hydrogen_is": "a hydroxyl", "hydrogen": [{"nearest_O_Å": 0.982, "next_O_Å": 1.95, "between_those_O_Å": 2.52, "nearest_O's_metals": "Ga at 1.98 Å (5 O), Zn at 1.99 Å (4 O), Zn at 2.12 Å (4 O)", "Bader_charge_e": 0.62}]}, "end_over_the_start_eV": {"r²SCAN": 0.14, "HSE06": 0.17, "DD-PBE0": 0.18, "HISS": 0.25, "HSE06, relaxed": 0.16}, "barrier_eV": {"r²SCAN": 0.32, "HSE06": 0.33, "DD-PBE0": 0.34, "HISS": 0.38}, "barrier's_range_across_methods": {"eV": 0.06, "percent_of_their_mean": 17}, "zero-point_change_eV": -0.03, "other_saddles_that_slow_it": [{"over_r²SCAN's_highest_eV": {"r²SCAN": -0.04, "HSE06": -0.03, "DD-PBE0": -0.06, "HISS": -0.12}, "imaginary_wavenumber_cm⁻¹": 268, "zero-point_change_eV": 0.01, "prefactor_THz": {"100 °C": 3.4, "250 °C": 4.1, "400 °C": 4.6}}, {"over_r²SCAN's_highest_eV": {"r²SCAN": -0.08, "HSE06": -0.07, "DD-PBE0": -0.09, "HISS": -0.14}, "imaginary_wavenumber_cm⁻¹": 141, "zero-point_change_eV": -0.01, "prefactor_THz": {"100 °C": 6.6, "250 °C": 6.8, "400 °C": 7.2}}], "rates": {"100 °C": {"prefactor_THz": 20.0, "log10_of_the_rate_per_second": {"r²SCAN": 8.5, "HSE06": 8.3, "DD-PBE0": 8.3, "HISS": 8.1}, "range_in_decades": 0.4, "H's_rate_over_D's": 1.2}, "250 °C": {"prefactor_THz": 17.0, "log10_of_the_rate_per_second": {"r²SCAN": 9.6, "HSE06": 9.5, "DD-PBE0": 9.5, "HISS": 9.4}, "range_in_decades": 0.2, "H's_rate_over_D's": 1.1}, "400 °C": {"prefactor_THz": 15.0, "log10_of_the_rate_per_second": {"r²SCAN": 10.3, "HSE06": 10.1, "DD-PBE0": 10.2, "HISS": 10.1}, "range_in_decades": 0.2, "H's_rate_over_D's": 1.1}}, "notes": ["At the saddle, a run in relaxed HSE06 failed.", "Its rates, and H's over D's (in r²SCAN), count the other saddles given too, while the barrier and the prefactor beside them are those of r²SCAN's highest alone. A height over it is from single points at both saddles, as the search left them, with spin tested only at a narrow gap."]}, {"hop": "the proton moves to another O", "saddles_on_the_way": 2, "at_the_highest": "H turns on its O", "H_moves_Å": [1.66], "film's_change": {"furthest_move": "O by 1.47 Å", "move_over_0.5_Å": "2 O", "bonds_broken": "1 Ga–O", "bonds_made": "2 Ga–O and 1 Zn–O"}, "saddle": {"its_unstable_mode_moves_most": "H", "hydrogen": [{"nearest_O_Å": 0.972, "next_O_Å": 2.19, "between_those_O_Å": 2.85, "nearest_O's_metals": "Ga at 1.85 Å (4 O), Ga at 1.96 Å (4 O)", "Bader_charge_e": 0.61}], "atoms_within_3.5_Å_of_the_moving_H_xyz": "H 0.00 0.00 0.00; O 0.83 0.49 0.12; O -0.42 -1.96 0.90; O -2.09 0.04 -0.98; Ga 0.38 2.23 0.51; Ga 2.17 -0.61 -0.81; Ga -1.95 -1.41 0.07; O 1.18 -2.05 -1.40; O -2.41 -0.30 1.56; Zn -0.57 -0.67 2.80; O -1.38 2.41 1.07; O 0.02 3.02 -1.13; Ga -2.96 1.24 0.46; Ga 0.64 -3.29 -0.01; O 3.28 -0.78 0.63", "imaginary_wavenumber_cm⁻¹": 397}, "end": {"hydrogen_is": "a hydroxyl", "hydrogen": [{"nearest_O_Å": 1.021, "next_O_Å": 1.63, "between_those_O_Å": 2.64, "nearest_O's_metals": "Ga at 1.86 Å (4 O), Ga at 1.94 Å (4 O)", "Bader_charge_e": 0.63}]}, "end_over_the_start_eV": {"r²SCAN": 0.37, "HSE06": 0.41, "DD-PBE0": 0.46, "HISS": 0.58, "HSE06, relaxed": 0.42}, "barrier_eV": {"r²SCAN": 0.61, "HSE06": 0.68, "DD-PBE0": 0.7, "HISS": 0.8, "HSE06, relaxed": 0.68}, "barrier's_range_across_methods": {"eV": 0.19, "percent_of_their_mean": 27}, "zero-point_change_eV": -0.06, "rates": {"100 °C": {"prefactor_THz": 89.0, "log10_of_the_rate_per_second": {"r²SCAN": 5.7, "HSE06": 4.8, "DD-PBE0": 4.5, "HISS": 3.2, "HSE06, relaxed": 4.7}, "range_in_decades": 2.5, "H's_rate_over_D's": 1.3}, "250 °C": {"prefactor_THz": 82.0, "log10_of_the_rate_per_second": {"r²SCAN": 8.0, "HSE06": 7.4, "DD-PBE0": 7.1, "HISS": 6.2, "HSE06, relaxed": 7.3}, "range_in_decades": 1.8, "H's_rate_over_D's": 1.2}, "400 °C": {"prefactor_THz": 83.0, "log10_of_the_rate_per_second": {"r²SCAN": 9.3, "HSE06": 8.8, "DD-PBE0": 8.7, "HISS": 7.9, "HSE06, relaxed": 8.8}, "range_in_decades": 1.4, "H's_rate_over_D's": 1.2}}}, {"hop": "the proton moves to another O", "saddles_on_the_way": 2, "H_moves_Å": [2.9], "film's_change": {"furthest_move": "O by 0.82 Å", "move_over_0.5_Å": "1 O, 2 Ga and 1 Zn", "bonds_broken": "2 Ga–O and 1 Zn–O", "bonds_made": "3 Ga–O and 2 Zn–O"}, "saddle": {"its_unstable_mode_moves_most": "H", "hydrogen": [{"nearest_O_Å": 1.194, "next_O_Å": 1.32, "between_those_O_Å": 2.49, "nearest_O's_metals": "Ga at 1.92 Å (4 O), Zn at 2.04 Å (4 O), Zn at 2.06 Å (4 O)", "Bader_charge_e": 0.62}], "atoms_within_3.5_Å_of_the_moving_H_xyz": "H 0.00 0.00 0.00; O 0.67 0.56 0.82; O -0.70 -0.30 -1.08; Zn -0.80 1.92 0.47; Zn 2.34 0.09 -0.30; O 1.60 -1.65 -0.75; Ga 0.54 -1.38 -2.26; Ga -1.98 0.56 -2.12; Ga 1.34 0.55 2.62; O -2.26 1.03 1.72; O 0.33 2.40 -1.84; Zn 1.25 -2.79 0.74; O -2.48 1.83 -0.79", "imaginary_wavenumber_cm⁻¹": 1126}, "end": {"hydrogen_is": "a hydroxyl", "hydrogen": [{"nearest_O_Å": 0.974, "next_O_Å": 2.26, "between_those_O_Å": 2.79, "nearest_O's_metals": "Ga at 1.92 Å (4 O), Zn at 2.12 Å (5 O), Zn at 2.13 Å (4 O)", "Bader_charge_e": 0.6}]}, "end_over_the_start_eV": {"r²SCAN": 0.14, "HSE06": 0.21, "DD-PBE0": 0.24, "HISS": 0.3, "HSE06, relaxed": 0.21}, "barrier_eV": {"r²SCAN": 0.72, "HSE06": 0.78, "DD-PBE0": 0.81, "HISS": 0.87, "HSE06, relaxed": 0.78}, "barrier's_range_across_methods": {"eV": 0.15, "percent_of_their_mean": 20}, "zero-point_change_eV": -0.14, "rates": {"100 °C": {"prefactor_THz": 2100.0, "log10_of_the_rate_per_second": {"r²SCAN": 5.7, "HSE06": 4.8, "DD-PBE0": 4.4, "HISS": 3.6, "HSE06, relaxed": 4.8}, "range_in_decades": 2.1, "H's_rate_over_D's": 5.8}, "250 °C": {"prefactor_THz": 480.0, "log10_of_the_rate_per_second": {"r²SCAN": 7.8, "HSE06": 7.2, "DD-PBE0": 6.9, "HISS": 6.3, "HSE06, relaxed": 7.2}, "range_in_decades": 1.5, "H's_rate_over_D's": 3.1}, "400 °C": {"prefactor_THz": 250.0, "log10_of_the_rate_per_second": {"r²SCAN": 9.0, "HSE06": 8.6, "DD-PBE0": 8.3, "HISS": 7.9, "HSE06, relaxed": 8.6}, "range_in_decades": 1.2, "H's_rate_over_D's": 2.4}}}], "notes": ["It also shifts to and from a neighbouring place, over less than 0.2 eV and with too low a barrier back to count as a hop."]}, {"charge": "−1", "start": {"hydrogen_is": "H on metal", "hydrogen": [{"nearest_O_Å": 2.466, "its_metals": "Ga at 1.60 Å (4 O), Zn at 2.05 Å (5 O)", "Bader_charge_e": -0.42}]}, "search": "22 relaxations at neighbouring places, 27 NEBs and 31 saddles", "hops": [{"hop": "H moves among the metals", "saddles_on_the_way": 2, "H_moves_Å": [2.34], "film's_change": {"furthest_move": "O by 1.47 Å", "move_over_0.5_Å": "4 O, 1 Zn and 1 Ga", "bonds_broken": "1 Ga–O and 1 Zn–O", "bonds_made": "1 Ga–O and 1 Zn–O"}, "saddle": {"its_unstable_mode_moves_most": "H", "hydrogen": [{"nearest_O_Å": 2.463, "its_metals": "Zn at 1.59 Å (3 O)", "Bader_charge_e": -0.4}], "atoms_within_3.5_Å_of_the_moving_H_xyz": "H 0.00 0.00 0.00; Zn -0.49 -1.48 0.31; Ga 0.09 1.57 -1.72; O 0.41 1.92 1.48; O 0.25 0.07 -2.67; O -1.60 2.06 -1.05; O -2.69 -0.69 -1.03; O 0.94 -2.56 1.20; Zn -1.35 2.64 0.91; O -0.80 -2.69 -1.35; O -2.21 -1.58 1.56; Ga 0.29 0.98 3.00; O 2.73 -1.15 -1.53; O 1.12 3.02 -0.89; Zn 2.28 -2.44 -0.23", "imaginary_wavenumber_cm⁻¹": 82}, "end": {"hydrogen_is": "H on metal", "hydrogen": [{"nearest_O_Å": 2.397, "its_metals": "Zn at 1.63 Å (3 O), Ga at 1.97 Å (4 O)", "Bader_charge_e": -0.45}]}, "end_over_the_start_eV": {"r²SCAN": 0.43, "HSE06": 0.48, "DD-PBE0": 0.51, "HISS": 0.56, "HSE06, relaxed": 0.48}, "barrier_eV": {"r²SCAN": 0.61, "HSE06": 0.67, "DD-PBE0": 0.71, "HISS": 0.74, "HSE06, relaxed": 0.68}, "barrier's_range_across_methods": {"eV": 0.13, "percent_of_their_mean": 19}, "zero-point_change_eV": -0.04, "rates": {"100 °C": {"prefactor_THz": 6.5, "log10_of_the_rate_per_second": {"r²SCAN": 4.5, "HSE06": 3.7, "DD-PBE0": 3.2, "HISS": 2.8, "HSE06, relaxed": 3.7}, "range_in_decades": 1.8, "H's_rate_over_D's": 1.2}, "250 °C": {"prefactor_THz": 5.2, "log10_of_the_rate_per_second": {"r²SCAN": 6.8, "HSE06": 6.2, "DD-PBE0": 5.9, "HISS": 5.5, "HSE06, relaxed": 6.2}, "range_in_decades": 1.3, "H's_rate_over_D's": 1.1}, "400 °C": {"prefactor_THz": 4.7, "log10_of_the_rate_per_second": {"r²SCAN": 8.1, "HSE06": 7.6, "DD-PBE0": 7.4, "HISS": 7.1, "HSE06, relaxed": 7.6}, "range_in_decades": 1.0, "H's_rate_over_D's": 1.1}}}, {"hop": "from H on metal to a hydroxyl", "saddles_on_the_way": 3, "H_moves_Å": [1.59], "film's_change": {"furthest_move": "O by 1.70 Å", "move_over_0.5_Å": "5 O and 1 Zn", "bonds_broken": "3 Ga–O and 1 Zn–O", "bonds_made": "2 Ga–O"}, "saddle": {"its_unstable_mode_moves_most": "H", "hydrogen": [{"nearest_O_Å": 1.337, "next_O_Å": 2.65, "between_those_O_Å": 2.99, "nearest_O's_metals": "Ga at 1.78 Å (4 O), Zn at 1.95 Å (4 O)", "its_metals": "Ga at 1.74 Å (3 O)", "Bader_charge_e": 0.13}], "atoms_within_3.5_Å_of_the_moving_H_xyz": "H 0.00 0.00 0.00; O -0.46 0.43 1.18; Ga -0.39 0.15 -1.68; Zn -1.92 1.62 0.70; O -2.10 1.03 -1.24; O 0.97 2.29 -0.97; Ga -0.23 -0.01 2.89; O 2.95 0.54 0.57; Ga 2.14 2.17 0.50; O -0.70 -1.50 -2.67; O 0.53 -2.93 1.08; Zn 3.04 -0.44 -1.12; Zn -1.20 -3.08 0.43; O 2.18 -2.05 -1.68", "imaginary_wavenumber_cm⁻¹": 1176}, "end": {"hydrogen_is": "a hydroxyl", "hydrogen": [{"nearest_O_Å": 0.984, "next_O_Å": 2.87, "between_those_O_Å": 2.95, "nearest_O's_metals": "Ga at 1.81 Å (4 O), Zn at 2.02 Å (4 O)", "Bader_charge_e": 0.56}], "trapped_electrons": {"of_the_highest_filled_level": "Ga with 3 O has 31% (and gains 0.94 e)"}}, "end_over_the_start_eV": {"r²SCAN": 0.68, "HSE06": 0.66, "DD-PBE0": 0.76, "HISS": 0.86}, "barrier_eV": {"r²SCAN": 1.09, "HSE06": 1.13, "DD-PBE0": 1.21, "HISS": 1.3, "HSE06, relaxed": 1.13}, "barrier's_range_across_methods": {"eV": 0.21, "percent_of_their_mean": 18}, "zero-point_change_eV": -0.09, "rates": {"100 °C": {"prefactor_THz": 1600.0, "log10_of_the_rate_per_second": {"r²SCAN": 0.5, "HSE06": 0.0, "DD-PBE0": -1.2, "HISS": -2.3, "HSE06, relaxed": -0.1}, "range_in_decades": 2.8, "H's_rate_over_D's": 3.5}, "250 °C": {"prefactor_THz": 580.0, "log10_of_the_rate_per_second": {"r²SCAN": 4.3, "HSE06": 3.9, "DD-PBE0": 3.1, "HISS": 2.2, "HSE06, relaxed": 3.9}, "range_in_decades": 2.0, "H's_rate_over_D's": 2.2}, "400 °C": {"prefactor_THz": 390.0, "log10_of_the_rate_per_second": {"r²SCAN": 6.4, "HSE06": 6.1, "DD-PBE0": 5.5, "HISS": 4.9, "HSE06, relaxed": 6.1}, "range_in_decades": 1.6, "H's_rate_over_D's": 1.8}}, "notes": ["At the end, in r²SCAN, the highest filled level lies over the conduction edge or within 0.3 eV of it, so in a larger cell the band may take its electrons.", "At the end, relaxing in HSE06 led to another structure, with a move of 0.8 Å, so that has no value."]}]}], "note_on_the_runs": "A run of rough relaxations has up to four, with the time of all and the steps of the longest.", "run_times": ["rough r²SCAN relaxations of a search, in our DFT code, 15 runs (175 atoms): 256 to 2,681 s each on 4 vCPUs (AMD EPYC, Intel Xeon).", "rough r²SCAN bands, with their saddles and descents, in our DFT code, 52 runs (175 atoms): 164 to 5,678 s each on 4 vCPUs (AMD EPYC, Intel Xeon).", "rough r²SCAN bands, with their saddles and descents, in our DFT code, 21 runs (175 atoms): 150 to 2,885 s each on 8 vCPUs (AMD EPYC, AMD EPYC 9755, Intel Xeon).", "r²SCAN saddle search and single point, in our DFT code, 5 runs (175 atoms): 433 to 572 s each on 8 vCPUs (AMD EPYC 9755).", "single points in HSE06, DD-PBE0, HISS, with the search for lower states, in our DFT code, 10 runs (175 atoms): 38 to 67 s each on one H100.", "r²SCAN relaxation and single point, in our DFT code, 5 runs (175 atoms): 257 to 372 s each on 8 vCPUs (AMD EPYC 9755, Intel Xeon).", "HSE06 relaxation and single point, in our DFT code, 5 runs (175 atoms): 25 to 29 s each on one H100.", "the whole cell's rough r²SCAN force constants, by finite differences, in our DFT code, 6 runs (175 atoms): 4,437 to 6,566 s each on 16 vCPUs (AMD EPYC, AMD EPYC 9755, Intel Xeon).", "HSE06 saddle search and single point, in our DFT code, 4 runs (175 atoms): 25 to 32 s each on one H100.", "the whole cell's rough r²SCAN force constants, by finite differences, in our DFT code, 4 runs (175 atoms): 179 to 211 s each on one H100.", "single points in r²SCAN, HSE06, DD-PBE0, HISS, with the search for lower states, in our DFT code, 5 runs (175 atoms): 42 to 60 s each on one H100."]}